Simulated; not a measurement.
{"formula": "NiTeF2", "space_group": "P2/c", "property": "surface energy and work function", "of": {"face": "(3 0 -1)", "termination": "F, with NiTe at 0.39 Å beneath it as cut"}, "method": {"name": "r²SCAN+rVV10 on a slab", "program": "dft", "known_error": "In our r²SCAN tests on four faces of Fe and Ni, work functions were 0.25 to 1.0 eV too low, and Fe's mean surface energy matched measurement; other magnets' are untested."}, "notes": ["The slab was started in the crystal's magnetic order, and no other was tried at the face.", "The surface stress is rough: in our test on one face of a metal, it went from 0.8 to 1.9 N/m with the mesh and the thickness.", "Layers, chains or molecules can stay where the learned potential left them, with forces under the limit, so the outer atoms' moves are unsure.", "The moments are sizes, for each element's outermost atoms, however deep those lie. Each is within a sphere whose radius is about 0.4 of its atom's shortest bond, so a change in that bond at the face changes the value by that alone.", "The cut breaks 3.7 Ni–F (2.09 Å) and 1.8 Te–Te (2.83 Å) bonds per nm², for the two new faces together.", "In r²SCAN+U+rVV10 (U = 2.4 eV on Ni) the crystal is a metal. Here it's relaxed and cut without the U, which our slabs keep only for closed shells, or for magnets with a clear gap. The slab's d or f electrons may still have settled in other orbitals than the crystal's, which isn't checked directly.", "The slab's atoms weren't shaken in DFT, so any distortion that orders the orbitals at the face may have been missed. In our tests with a U on six faces whose ions have a choice of orbitals, shaking lowered two surface energies, by 12 and 23%.", "The slab is bare and stoichiometric. A learned potential (PET-OMat) chose its cut and starting positions, from which r²SCAN+rVV10 relaxed it, with its middle held. A reconstruction may have been missed, and no other thickness was tried.", "The values leave out spin–orbit coupling.", "The remaining notes are on the crystal's structure and ground state.", "Without a U, r²SCAN+rVV10 can turn an insulating oxide or halide with moments into a metal.", "r²SCAN+rVV10 can give a metal moments that are too large, or that the real one lacks, and can choose the wrong order."], "caution": "Some of these results are doubtful; see the notes after them.", "values": {"surface_energy_J_per_m2": null, "work_function_eV": 4.77, "tensile_surface_stress_averaged_over_directions_N_per_m": 0.2, "outer_atoms_move_out_from_slab_middle_A": {"F": 0.01}, "moment_within_spheres_of_topmost_atoms_μB": {"Ni": 1.65}, "their_moment_within_spheres_in_the_crystal_μB": {"Ni": 1.72}}, "structure": {"cell": {"a": 8.3, "b": 3.01, "c": 5.669, "beta": 96.09}, "sites": [["Ni", "2e", 0, 0.2485, 0.25], ["Te", "2f", 0.5, 0.0022, 0.25], ["F", "4g", 0.112, 0.2522, 0.9365]], "relaxed_in": "r²SCAN+rVV10", "starting_structure": "a calculated one from the Alexandria database", "slab": {"atoms": 80, "thickness_A": 12.9, "surface_cell": {"a": 6.02, "b": 18.12, "gamma": 90.0}}}, "ground_state": {"method": "r²SCAN+rVV10", "program": "dft", "energy_above_hull_meV_per_atom": 169, "magnetic_order": "ferromagnetic", "kind_of_order_is_decided_in_this_method": false}, "notes_on_the_results": {"notes": ["Relaxed in a learned potential, the crystal would itself distort in this face's cell. That may have lowered the surface energy by up to 0.10 J/m², so it isn't given as a value. The slab's free planes may have distorted too, so its other values are less sure.", "The final run lies 0.02 J/m² below the end of the relaxation, so it may be in another state of its spins or orbitals, in which the atoms weren't relaxed.", "The final run leaves forces of up to 0.10 eV/Å, so the moves are rough.", "Another cut of this face, which the learned potential puts about as low or lower, wasn't calculated to the end or failed a check.", "The remaining notes are on the crystal's structure and ground state.", "The crystal's relaxation began in space group R-3m with 4 atoms in the primitive cell, and didn't keep that symmetry.", "The magnetic order is undecided, since the lowest states are too close to rank with confidence."]}, "run_times": {"this_property": ["The learned potential PET-OMat, first guess at the structure, which DFT may not use (16 atoms): 8 s on 4 vCPUs (Intel Xeon).", "The learned potential PET-OMat, screening and relaxations of candidate slabs, 3 runs (at most 96 atoms): from 1.9 min (1 face) to 5.2 min (13 faces) on 16 vCPUs, summing to 9.5 min.", "r²SCAN+rVV10 relaxation in a fixed cell, 4 runs (spin-polarised, cell with vacuum): from 69 s (32 atoms, 42 k-points, 4 steps) to 16 min (80 atoms, 12 k-points, 15 steps) on 16 vCPUs (AMD EPYC), summing to 31 min.", "r²SCAN+rVV10 single point, 7 runs (spin-polarised): from 64 s (16 atoms, 720 k-points) to 5.3 min (80 atoms, 27 k-points, cell with vacuum) on 16 vCPUs, summing to 17 min.", "Together these used 15 vCPU-hours.", "These runs were for 4 cuts of its faces together."]}}